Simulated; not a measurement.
{"formula": "Au6InAl3", "space_group": "P2_1/m", "property": "Mössbauer parameters", "of": {"nucleus": "197Au"}, "method": {"name": "r²SCAN", "program": "dft", "known_error": "Those of linear gold(I) were 11 to 38% too small, and those of square-planar gold(III) up to 1.9 mm/s off, most of all where the measured one is near zero."}, "notes": ["Spin–orbit coupling is left out, which can move the gradients at and beside Au and In. In our tests it moved some heavy elements' by next to nothing, and Bi's in Bi₂Se₃ by over half.", "Where the asymmetry is near 1, the signs and Vzz's axis say little.", "The line was fitted to shifts from −1.47 to +2.45 mm/s, so one outside that range may be further off."], "caution": "Some of these results are doubtful; see the notes after them.", "structure": {"cell": {"a": 9.022, "b": 3.7, "c": 11.318, "beta": 102.08}, "sites": [["Au", "2e", 0.0562, 0.25, 0.4147], ["Au", "2e", 0.1008, 0.25, 0.9582], ["Au", "2e", 0.3855, 0.25, 0.5104], ["Au", "2e", 0.655, 0.25, 0.9146], ["Au", "2e", 0.7605, 0.25, 0.697], ["Au", "2e", 0.7836, 0.25, 0.2137], ["In", "2e", 0.4887, 0.25, 0.2735], ["Al", "2e", 0.0705, 0.25, 0.1834], ["Al", "2e", 0.3786, 0.25, 0.9245], ["Al", "2e", 0.7869, 0.25, 0.4414]], "relaxed_in": "r²SCAN", "starting_structure": "a calculated one from the Alexandria database"}, "values": {"sites": {"Au1": {"isomer_shift_mm_per_s": null, "quadrupole_splitting_mm_per_s": 1.17, "Vzz_1e21_V_per_m2": 10.7, "asymmetry": 0.43, "Vzz_axis": "along b"}, "Au2": {"isomer_shift_mm_per_s": null, "quadrupole_splitting_mm_per_s": -0.84, "Vzz_1e21_V_per_m2": -7.57, "asymmetry": 0.5, "Vzz_axis": "at 33° to its shortest bond (to Al)"}, "Au3": {"isomer_shift_mm_per_s": null, "quadrupole_splitting_mm_per_s": -1.37, "Vzz_1e21_V_per_m2": -12.5, "asymmetry": 0.45, "Vzz_axis": "along a"}, "Au4": {"isomer_shift_mm_per_s": null, "quadrupole_splitting_mm_per_s": -1.63, "Vzz_1e21_V_per_m2": -15.2, "asymmetry": 0.3, "Vzz_axis": "towards a neighbouring Au"}, "Au5": {"isomer_shift_mm_per_s": null, "quadrupole_splitting_mm_per_s": -1.38, "Vzz_1e21_V_per_m2": -13.0, "asymmetry": 0.07, "Vzz_axis": "towards a neighbouring Au"}, "Au6": {"isomer_shift_mm_per_s": null, "quadrupole_splitting_mm_per_s": -1.23, "Vzz_1e21_V_per_m2": -10.2, "asymmetry": 0.94, "Vzz_axis": "at 88° to its shortest bond (to Al)"}}}, "ground_state": {"method": "r²SCAN", "program": "dft", "energy_above_hull_meV_per_atom": 61, "magnetic_order": "none"}, "notes_on_the_results": {"notes": ["The parameters are for atoms at rest. Velocities are for the γ ray of 77.3 keV. The splitting has the sign of eQVzz, for the ground level's tabulated quadrupole moment Q of +547 mb (Stone, IAEA, INDC(NDS)-0833, 2021). A site's number counts its element's sites in the structure's order.", "At Au1 the isomer shift comes out as +2.50 mm/s.", "At Au2 the isomer shift comes out as +2.90 mm/s.", "At Au2, a coarser mesh of k-points changes the quadrupole splitting by 0.04 mm/s.", "At Au3 the isomer shift comes out as +3.48 mm/s.", "At Au4 the isomer shift comes out as +3.79 mm/s.", "At Au5 the isomer shift comes out as +3.33 mm/s.", "At Au6 the isomer shift comes out as +3.99 mm/s.", "By Löwdin's projections in the DFT code, Au3's d orbitals hold 9.66 electrons, and dxy + dx²−y² − (dxz + dyz)/2 − dz² is +0.02, with z along the axis of Vzz; Au4's d orbitals hold 9.62 electrons, and dxy + dx²−y² − (dxz + dyz)/2 − dz² is +0.02, with z along the axis of Vzz; Au5's d orbitals hold 9.66 electrons, and dxy + dx²−y² − (dxz + dyz)/2 − dz² is −0.02, with z along the axis of Vzz. These counts move charge from anions to cations, so they compare only between sites with like neighbours, and to about 0.03 electron. A positive imbalance makes Vzz more positive, but uneven p orbitals, which aren't counted, often outweigh it.", "The isomer shift is against a source in Pt, from the density at the nucleus by a straight line that is fitted to the measured shifts of 12 sites. It misses those by nearly a fifth of their range, so the shift isn't given as a value."]}, "run_times": {"this_property": ["r²SCAN single point with electric field gradients (20 atoms, 480 k-points): 1.7 min on 16 vCPUs (Intel Xeon).", "r²SCAN single point with electric field gradients on a coarser k-mesh as a check (20 atoms, 240 k-points): 3.6 min on 4 vCPUs (Intel Xeon).", "r²SCAN single point (20 atoms, 240 k-points): 45 s on 16 vCPUs (Intel Xeon).", "Together these used 53 vCPU-minutes."]}}